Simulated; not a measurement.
{"formula": "BaRhN", "space_group": "P4_2/mmc", "property": "surface energy and work function", "of": {"face": "(1 0 1)", "terminations": ["Ba, with RhN2 at 0.87 Å beneath it as cut", "Rh, with Ba at 0.87 Å beneath it as cut"]}, "method": {"name": "r²SCAN on a slab", "program": "dft", "known_error": "In our r²SCAN tests, work functions were 0.2 eV too low on average and up to 0.7 (37 faces of 16 crystals), and five elements' mean surface energies within 21% of measurement; compounds' are untested."}, "notes": ["The surface stress is rough: in our test on one face of a metal, it went from 0.8 to 1.9 N/m with the mesh and the thickness.", "The cut breaks 22.5 Ba–Rh (3.44 Å), 5.6 Ba–N (2.86 Å) and 2.8 Rh–N (1.90 Å) bonds per nm², for the two new faces together.", "The slab's two sides differ, so its energy and stress are their means, and any pair of numbers is in the order of the terminations.", "The slab is bare and stoichiometric. A learned potential (PET-OMat) chose its cut and starting positions, from which r²SCAN relaxed it, with its middle held. A reconstruction may have been missed, and no other thickness was tried."], "caution": "Some of these results are doubtful; see the notes after them.", "values": {"mean_surface_energy_J_per_m2": 0.99, "work_function_eV": [2.22, 3.02], "mean_tensile_surface_stress_averaged_over_directions_N_per_m": 0.9, "outer_atoms_move_out_from_slab_middle_A": [{"Ba": -0.1}, {"Rh": -0.24}]}, "structure": {"cell": {"a": 3.797, "c": 8.576}, "sites": [["Ba", "2e", 0, 0, 0.25], ["Rh", "2b", 0.5, 0.5, 0], ["N", "2c", 0, 0.5, 0]], "relaxed_in": "r²SCAN", "starting_structure": "a calculated one from the Open Quantum Materials Database", "slab": {"atoms": 30, "thickness_A": 17.4, "surface_cell": {"a": 3.8, "b": 9.38, "gamma": 90.0}}}, "ground_state": {"method": "r²SCAN", "program": "dft", "energy_above_hull_meV_per_atom": 32, "magnetic_order": "none"}, "notes_on_the_results": {"notes": ["Those differ slightly, which adds to the error of any difference between the runs, and can by itself fail a check.", "The final run, on a finer mesh than the relaxation's, leaves forces of up to 0.08 eV/Å, so the moves are rough.", "Another cut of this face gives 0.96 J/m².", "The remaining notes are on the crystal's structure and ground state.", "The crystal lies 32 meV per atom above another structure of this formula, one from our own calculations in space group P4/mmm."]}, "run_times": {"this_property": ["The learned potential PET-OMat, first guess at the structure, which DFT may not use (6 atoms): 8 s on 4 vCPUs (Intel Xeon).", "The learned potential PET-OMat, screening and relaxations of candidate slabs, 3 runs (at most 112 atoms): from 64 s (1 face) to 7.0 min (13 faces) on 16 vCPUs (AMD EPYC), summing to 9.2 min.", "r²SCAN relaxation in a fixed cell, 4 runs (cell with vacuum): from 32 s (24 atoms, 49 k-points, 4 steps) to 3.3 min (30 atoms, 40 k-points, 5 steps) on 16 vCPUs (Intel Xeon), summing to 8.0 min.", "r²SCAN single point (24 atoms, 121 k-points, cell with vacuum): 67 s on 16 vCPUs (Intel Xeon).", "r²SCAN single point, 6 runs: from 14 s (12 atoms, 968 k-points) to 1.8 min (48 atoms, 60 k-points, cell with vacuum) on 16 vCPUs (Intel Xeon), summing to 6.2 min.", "r²SCAN single point (6 atoms, 1,710 k-points): 47 s on 4 vCPUs (Intel Xeon).", "Together these used 6.6 vCPU-hours.", "These runs were for 4 cuts of its faces together."]}}